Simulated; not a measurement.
{"formula": "LaFe3Ga2", "space_group": "P6/mmm", "property": "orbital make-up of the electronic states", "method": {"name": "r²SCAN, with Löwdin's projections of the states", "program": "our DFT code", "known_error": "In our tests on 61 crystals, our DFT code and VASP agreed within 0.05 eV on a centre and 1 point on a share nine times in ten, but another choice of orbitals often changes a share by 10 to 60% of itself, and typically moves a centre by 0.1 eV, or by 0.3 for an early metal's d and 0.7 for a metal's p."}, "notes": ["Our DFT code projects the states on free atoms' orbitals, made orthogonal by Löwdin's method, and our own script averages over energy, so counts and shares are approximate.", "A shell's centre is the mean energy of the middle 80% of its filled states, over all its element's atoms, and its marks are the means around their 10% and 90% points. Its count includes its share of the bonds, so a formally empty shell has one too.", "Energies are from the Fermi level, and states are counted down to −12 eV, or −17 for La 5d, Ga 4s and Ga 4p. A shell may have gaps between its marks, so its centre is a mean and needn't be a level. Weight in a distant band can pull a mark far out, and the centre too.", "Densities of states are of both spins, and are converged to about 5%, except beside narrow peaks and in dips. Those at the Fermi level are averaged over about 0.1 eV, so beside a steep edge they take in its tail.", "The rest of the states lies in shells that aren't named, such as most elements' outer s, or in no orbital, as between the atoms. Most metals' empty p shells aren't projected on, so their neighbours' counts and shares take in part of that weight.", "The d shell of La is wide enough to take in part of the neighbours' states, so its weight in the filled states and at the Fermi level can be too high.", "The f shell of La is empty in the free atom, so its count is mixed in from other states, and its weight in the filled states and at the Fermi level depends much on the projection.", "The remaining notes are on the crystal's structure and ground state.", "r²SCAN puts the magnetic metals Cr, Fe and Co too low in energy beside many of their compounds, so one that has been made can seem unstable, most of all where that element is among its competing phases.", "r²SCAN can give a metal moments that are too large, or that the real one lacks, and can choose the wrong order."], "structure": {"cell": {"a": 9.058, "c": 4.179}, "sites": [["La", "1a", 0, 0, 0], ["La", "2d", "1/3", "2/3", 0.5], ["Fe", "3f", 0.5, 0, 0], ["Fe", "6l", 0.1777, 0.3554, 0], ["Ga", "6k", 0.3104, 0, 0.5]], "relaxed_in": "r²SCAN", "starting_structure": "a guess, made by putting other elements into a known structure and scaling its cell"}, "values": {"filled_shells": {"La 5d": {"electrons_per_atom": 2.5, "centre_eV": -2.47, "lower_mark_eV": -6.6, "upper_mark_eV": -0.4}, "La 4f": {"electrons_per_atom": 0.2, "centre_eV": -1.66, "lower_mark_eV": -4.1, "upper_mark_eV": -0.3}, "Fe 3d": {"electrons_per_atom": 6.7, "centre_eV": -2.43, "lower_mark_eV": -4.0, "upper_mark_eV": -0.7}, "Ga 4s": {"electrons_per_atom": 1.2, "centre_eV": -6.94, "lower_mark_eV": -8.9, "upper_mark_eV": -2.9}, "Ga 4p": {"electrons_per_atom": 2.4, "centre_eV": -3.15, "lower_mark_eV": -7.5, "upper_mark_eV": -0.7}}, "states_at_the_fermi_level_per_eV_per_atom": 0.7, "mean_states_per_eV_per_atom_in_ranges_from_the_fermi_level": {"−1.5 to 0 eV": 0.87, "−0.3 to 0 eV": 0.68, "0 to 0.3 eV": 0.58, "0 to 1.5 eV": 0.66}, "shares_at_the_fermi_level_percent": {"Fe 3d": 60, "La 5d": 14, "Ga 4p": 12, "La 4f": 2, "Ga 4s": 1, "the rest": 12}, "states_at_the_fermi_level_per_eV_per_atom_of_its_element": {"La 5d": 0.59, "La 4f": 0.084, "Fe 3d": 0.83, "Ga 4s": 0.023, "Ga 4p": 0.25}}, "ground_state": {"method": "r²SCAN", "program": "our DFT code", "energy_above_hull_meV_per_atom": 258, "magnetic_order": "antiferromagnetic"}, "notes_on_the_results": {"notes": ["Within 1.5 eV of the Fermi level the density of states, per eV and atom and averaged over about 0.1 eV, is highest (1.21) at −0.85 eV. Within 1.5 eV of the Fermi level it is lowest (0.51) at +0.25 eV."]}, "run_times": {"this_property": ["Our DFT code, r²SCAN single point with density of states (36 atoms, 5×5×5 k-mesh, 648-point k-mesh for the density of states, spin-polarised): 3.7 min on 16 vCPUs (Intel Xeon)."]}}